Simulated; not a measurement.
{"material": "amorphous Si₈₉La₁₁ oxynitride with 21% N", "nominal_atomic_percent": {"La": 3.99, "N": 13.39, "O": 50.38, "Si": 32.24}, "how_its_cells_were_made": "The learned potential PET-MAD-S 1.6 cooled 6 melts of about 102 atoms (starting temperature 3800 to 4400 K) at 85 to 96 K/ps, with its pressure corrected to DFT's, to 45% of their starting temperature, and then to 300 K in a few ps. VASP, in r²SCAN+rVV10 without spin, then relaxed each glass's atoms and volume at 0 K. Springs kept the hot anions from pairing. So fast a quench leaves more disorder than a real glass has, and the composition may really crystallise or unmix.", "cell": "Number 6 of 6. One cell's values scatter about the glass's.", "atoms_in_the_cell": {"La": 4, "N": 14, "O": 51, "Si": 33}, "structure": {"method": "A learned potential's quench, last relaxed in r²SCAN+rVV10 by our DFT code.", "cubic_cell_side_angstrom": 11.159, "positions_angstrom": {"La": [[3.07, 5.22, 1.09], [7.58, 8.08, 4.98], [6.04, 3.35, 9.1], [2.73, 9.57, 4.19]], "N": [[4.37, 7.66, 5.2], [8.87, 5.12, 7.95], [5.25, 7.63, 10.9], [2.67, 4.42, 7.54], [0.28, 10.73, 3.91], [3.96, 7.36, 2.38], [1.75, 11.14, 10.8], [7.1, 5.49, 9.87], [10.06, 5.18, 10.05], [11.13, 3.64, 7.59], [0.53, 6.08, 6.51], [4.05, 3.14, 2.22], [9.26, 4.47, 5.46], [1.76, 2.6, 9.6]], "O": [[6.0, 10.03, 9.88], [5.53, 0.81, 1.85], [3.63, 9.65, 6.83], [7.33, 3.2, 4.14], [7.64, 10.01, 6.05], [2.94, 0.53, 2.02], [0.3, 1.84, 5.22], [1.34, 6.11, 11.1], [5.92, 9.29, 1.96], [9.88, 2.44, 0.64], [7.91, 0.87, 10.77], [8.52, 8.99, 0.27], [0.87, 2.53, 2.56], [4.95, 3.27, 5.03], [4.65, 4.91, 10.52], [11.11, 4.6, 1.42], [2.93, 7.18, 7.42], [3.71, 9.53, 0.76], [10.0, 8.92, 2.51], [0.61, 4.24, 4.71], [9.71, 3.0, 3.14], [7.23, 10.79, 3.59], [8.35, 5.12, 2.86], [3.9, 1.67, 11.05], [6.91, 3.66, 6.71], [0.99, 8.72, 5.84], [6.11, 6.26, 3.72], [2.64, 2.7, 4.48], [10.48, 8.44, 7.48], [9.07, 0.84, 4.93], [1.43, 10.07, 8.16], [10.77, 10.96, 6.56], [3.58, 9.19, 9.37], [7.88, 7.5, 2.32], [8.38, 10.2, 9.04], [7.16, 6.26, 6.21], [9.78, 7.42, 5.07], [10.67, 10.99, 1.11], [5.36, 8.04, 8.01], [6.55, 1.23, 5.65], [6.5, 1.2, 8.71], [3.65, 5.2, 3.85], [8.97, 2.81, 9.33], [10.71, 9.42, 10.12], [4.65, 10.55, 3.91], [10.47, 0.82, 9.87], [1.43, 9.54, 1.92], [3.36, 0.58, 8.67], [10.03, 6.9, 0.84], [6.22, 5.64, 1.25], [8.81, 7.59, 9.3]], "Si": [[3.89, 3.54, 3.84], [9.12, 9.04, 9.9], [4.74, 8.39, 1.27], [4.13, 1.61, 1.55], [8.72, 3.96, 3.92], [5.81, 10.68, 2.81], [5.12, 8.7, 9.53], [8.61, 6.0, 9.4], [9.14, 8.08, 1.46], [4.49, 6.66, 3.85], [1.08, 2.77, 4.18], [2.65, 1.28, 10.02], [9.91, 4.04, 8.75], [10.89, 4.56, 6.05], [7.15, 11.16, 9.55], [7.63, 0.13, 5.12], [8.0, 4.97, 6.55], [2.46, 10.47, 1.03], [3.03, 10.21, 8.27], [7.12, 6.07, 2.48], [9.28, 1.7, 10.5], [1.55, 3.43, 8.24], [11.09, 10.12, 2.44], [10.64, 0.45, 5.07], [6.42, 2.79, 5.39], [10.92, 7.56, 6.13], [0.07, 10.84, 10.73], [0.33, 9.66, 7.09], [4.2, 8.06, 6.81], [10.97, 5.72, 0.21], [10.67, 3.12, 1.86], [5.85, 5.99, 10.83], [2.08, 5.87, 7.14]]}}, "density": {"method": "The volume that VASP's r²SCAN+rVV10 gave after the learned potential's quench.", "known_error": "It was 4% from the measured density (root mean square) in 45 oxide glasses and dense films.", "g_per_cm3": 2.98}, "thermal_conductivity": {"method": "Calculated by the harmonic theory of Allen and Feldman, in r²SCAN+rVV10 without spin, by our plane-wave PAW DFT code. That relaxed the cell's atoms again at its volume, to 0.003 eV/Å, and found its force constants by perturbation theory, at 500 eV and Γ. They were interpolated to 4×4×4 wavevectors, with the long-ranged forces of the Born charges. A mode's diffusivity sums its couplings to the others by the heat flux, and we gave that sum's delta function a Gaussian's standard deviation of 1.5 meV, which is four spacings of the lower half of the modes. The modes have Bose–Einstein statistics, and the structure is frozen at every temperature. Anharmonicity, the long free paths of sound waves, any electrons' heat and a film's interfaces are left out.", "known_error": "It usually reads low, and it failed its check on films. For about 55 bulk oxide glasses at room temperature, it gave a median 0.8 of the measured value, and 0.65 to 1.1 for eight in ten. About a quarter of those were measured as diffusivities, which we multiplied by our own heat capacities. For 19 oxide and nitride films the median was 0.8 too, but that range was 0.5 to 1.6, and it predicted the changes between one laboratory's films no better than assuming none. In–Zn and In–Ga–Zn oxides read 0.45 to 0.75, and no oxide of Hf or Zr could be checked. Other temperatures are nearly unchecked, and the cold values can be much lower still, as Si₃N₄'s was at 100 K.", "at_300_k_w_per_m_k": 0.888, "along_x_y_and_z_at_300_k_w_per_m_k": [0.854, 0.965, 0.846], "by_temperature_w_per_m_k": {"100 K": 0.409, "150 K": 0.589, "200 K": 0.72, "250 K": 0.816, "300 K": 0.888, "400 K": 0.987, "500 K": 1.05, "600 K": 1.09}}, "dielectric_response": {"method": "Perturbation theory in r²SCAN+rVV10 by our DFT code, on a shifted 2×2×2 mesh, with the ions' part from the harmonic modes at Γ. One soft mode can dominate that part in a cell.", "known_error": "These weren't themselves checked against measurements. In 356 oxide cells both constants were a median 2% above those of a method in VASP, whose static constant erred by about 25% against measured oxides. That one was 1.6 to 1.8 times too high for five of nine films with much La or Zr, and only 0.4 to 0.6 of the four highest measured constants, those of Nb₂O₅, SrTa₂O₆, LaLuO₃ and a bismuth borate.", "electronic_dielectric_constant": 2.79, "static_dielectric_constant": 21.1, "mean_born_charges_e": {"La": 3.84, "N": -2.12, "O": -1.79, "Si": 3.19}}, "run_times": ["r²SCAN+rVV10 relaxation, perturbation theory with a field and Allen–Feldman sums in our DFT code (102 atoms): 443 s on 16 vCPUs (AMD EPYC)."]}